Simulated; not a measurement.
{"formula": "Cs2Pb2Te2Se", "space_group": "C2/m", "property": "relaxed structure and formation energy", "method": {"name": "r²SCAN+rVV10", "program": "dft"}, "notes": ["A learned potential took the relaxation's first steps, and DFT finished it. No distortion of lower symmetry was looked for, except any that an order of spins or orbitals brings, so the crystal may be unstable against one.", "The values with spin–orbit coupling rest on a further run, with no atom moved. All the others leave it out. In our tests on four compounds of Pb, formation energies lay 0.12 eV per atom below measured enthalpies on average without the coupling, and 0.03 below with it.", "The hull is built from a list of measured and predicted phases of these elements, in the same method. Most of those were relaxed by a learned potential and then loosely by DFT, which in a few left the potential's cell as it was.", "Without spin–orbit coupling, which lowers free atoms of Tl, Pb, Bi and Po, the cohesive energy is too high.", "The formation energy is relative to bcc Cs, fcc Pb, trigonal Te and trigonal Se.", "Our list of phases has no other structure of this formula, so none was compared.", "Without spin–orbit coupling, the gap in r²SCAN+rVV10 of a compound of Pb, Bi or Po can be far wider than the real one, as it is in PbTe and Bi₂Te₃.", "With spin–orbit coupling a gap in r²SCAN+rVV10 is usually too narrow, so it needn't be nearer the real one than the gap without."], "values": {"formation_energy_eV_per_atom": -0.836, "energy_above_hull_meV_per_atom": 55, "cohesive_energy_eV_per_atom": 3.05, "band_gap_eV": 0.81, "gap_is_direct": false, "least_direct_gap_eV": 1.25, "density_g_per_cm3": 5.57, "volume_Å3_per_atom": 43.21, "magnetic_order": "none", "formation_energy_with_spin_orbit_eV_per_atom": -0.802, "band_gap_with_spin_orbit_eV": 0.59, "least_direct_gap_with_spin_orbit_eV": 0.95, "dimensions_of_bonding": 3, "is_polar": false, "nearest_neighbours_Å": {"Pb–Se": 2.78, "Pb–Te": 3.06, "Cs–Se": 3.63}, "neighbours": {"Cs": "2 Se at 3.63 Å (104° apart), 5 Te (2 at 4.06, 1 at 4.09 and 2 at 4.49 Å), 2 Cs at 4.18 and 4.48 Å and 6 Pb at 4.26 to 4.58 Å [1 more Te at 5.06 Å]", "Pb": "1 Se at 2.78 Å and 3 Te (1 at 3.06 and 2 at 3.22 Å) [PbSeTe₃, with angles of 101, 104, 110 and 125°]", "Te": "3 Pb (1 at 3.06 and 2 at 3.22 Å) and 5 Cs (2 at 4.06, 1 at 4.09 and 2 at 4.49 Å)", "Se": "2 Pb at 2.78 Å (180° apart) and 4 Cs at 3.63 Å"}, "shortest_distances_of_other_pairs_Å": {"Pb–Pb": 3.89}, "lowest_mixture_of_other_formulas": [{"formula": "Cs6PbTe4", "space_group": "P6_3mc", "share_of_atoms": 0.524, "formation_energy_eV_per_atom": -1.159, "structure_is_by_analogy": true}, {"formula": "PbSe", "space_group": "Fm-3m", "share_of_atoms": 0.286, "formation_energy_eV_per_atom": -0.669, "structure_is_from": "the Materials Project"}, {"formula": "PbTe", "space_group": "Fm-3m", "share_of_atoms": 0.191, "formation_energy_eV_per_atom": -0.489, "structure_is_from": "the Materials Project"}], "energy_above_that_mixture_meV_per_atom": 55}, "structure": {"cell": {"a": 15.085, "b": 5.712, "c": 8.272, "beta": 121.92}, "sites": [["Cs", "4i", 0.45, 0, 0.6924], ["Pb", "4i", 0.2084, 0, 0.1061], ["Te", "4i", 0.1863, 0, 0.7163], ["Se", "2a", 0, 0, 0]], "relaxed_in": "r²SCAN+rVV10", "before_relaxation": {"source": "a calculated one from the Alexandria database", "space_group": "C2/m", "cell": {"a": 16.242, "b": 5.305, "c": 9.075, "beta": 121.7}, "sites": [["Cs", "4i", 0.4403, 0, 0.6811], ["Pb", "4i", 0.1958, 0, 0.082], ["Te", "4i", 0.1811, 0, 0.7216], ["Se", "2a", 0, 0, 0]]}}, "notes_on_the_results": {"notes": ["Through its 3 Te and 1 Se, Pb shares edges with 2 Pb, and corners with 3 Pb (Pb–Se/Te–Pb 125 to 180°). That count leaves out Cs.", "No moments survive from a start with parallel spins.", "The band gap is indirect, from a point near k = (0, 0.58, 0) to a point near k = (0.56, 0, −0.64). The least direct gap lies at a point near k = (1, 0.4, −0.5). Here k is in the reciprocal axes of the conventional cell."], "on_the_method": {"known_error": "On compounds with a large volume per atom in our tests, it missed measured formation enthalpies by 0.06 eV per atom and volumes by 1.7% on average. Its competing phases and elements may have used any of our builds. Put on one zero, their energies agreed within 0.13 meV per atom in nine of ten, but about one magnetic run in fifty ended in another state."}}, "run_times": {"relaxation_and_ground_state": ["The learned potential PET-MAD, first guess at the structure, which DFT may not use (7 atoms): 20 s on 4 vCPUs (AMD EPYC).", "r²SCAN+rVV10 single point, 2 runs (7 atoms): 7 s (45 k-points) and 10 s (36 k-points, spin-polarised) on 4 vCPUs (AMD EPYC).", "r²SCAN+rVV10 relaxation, 2 runs (7 atoms, 36 k-points): 8 s (2 steps) and 34 s (11 steps) on 4 vCPUs.", "r²SCAN+rVV10 relaxation (7 atoms, 135 k-points, 10 steps): 24 s on 16 vCPUs (Intel Xeon).", "r²SCAN+rVV10 single point with band energies (7 atoms, 72 k-points, bands at 134 k-points): 9 s on 16 vCPUs (Intel Xeon).", "r²SCAN+rVV10 single point with band energies, 2 runs (7 atoms, 72 k-points): 8 s (bands at 11 k-points) and 10 s (bands at 35 k-points) on 4 vCPUs (AMD EPYC).", "r²SCAN+rVV10+SOC single point with band energies, 2 runs (7 atoms, 45 k-points): 15 s (with a search for the band edges over many further k-points) and 16 s (bands at 14 k-points) on 16 vCPUs (Intel Xeon).", "Together these used 24 vCPU-minutes."]}}